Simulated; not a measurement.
{"formula": "Rb5H4Cl", "space_group": "Immm", "property": "spin–orbit splittings at the band edges", "method": {"name": "r²SCAN with spin–orbit coupling", "program": "dft", "known_error": "In our tests on 11 semiconductors with no atom heavier than tellurium, r²SCAN's split-off energies were typically 5% under the measured ones (in Carrier and Wei, arXiv:cond-mat/0403409), while its gaps are usually too narrow, and its spin splittings have had only one test against measurement (Sakano et al., arXiv:1205.3005)."}, "notes": ["The bands, and so the gap, were made self-consistent with spin–orbit coupling, with no atom moved.", "The crystal has an inversion, which with time reversal keeps every level twofold, so no band's spins are split.", "Coordinates of k are in the reciprocal axes of the conventional cell.", "The remaining notes are on the crystal's structure and ground state.", "The gap in r²SCAN+rVV10 is typically 20 to 30% too narrow, by our tests."], "structure": {"cell": {"a": 4.288, "b": 6.205, "c": 21.562}, "sites": [["Rb", "2a", 0, 0, 0], ["Rb", "4i", 0, 0, 0.1986], ["Rb", "4i", 0, 0, 0.3886], ["H", "4j", 0.5, 0, 0.1028], ["H", "4j", 0.5, 0, 0.2952], ["Cl", "2d", 0.5, 0, 0.5]], "relaxed_in": "r²SCAN+rVV10", "starting_structure": "a calculated one from the Alexandria database"}, "values": {"r²SCAN_gap_without_the_coupling_eV": 3.6, "r²SCAN_gap_with_the_coupling_eV": 3.6, "valence_top_at": "near k = (0.5, 0.5, 0.33)", "conduction_bottom_at": "near k = (0, 0.5, 0)", "valence_spin_splitting_meV": 0, "valence_spin_splitting_coefficient_α_eV_Å": 0, "conduction_spin_splitting_meV": 0, "conduction_spin_splitting_coefficient_α_eV_Å": 0}, "ground_state": {"method": "r²SCAN+rVV10", "program": "dft", "energy_above_hull_meV_per_atom": 14, "magnetic_order": "none"}, "notes_on_the_results": {"notes": ["Without the coupling, neither edge is a threefold level that lies clear of the other bands, so no split-off energy is given."]}, "run_times": {"this_property": ["r²SCAN single point, 2 runs (10 atoms): 8 s (200 k-points) and 12 s (36 k-points) on 4 vCPUs (Intel Xeon).", "r²SCAN single point with band energies, 3 runs (10 atoms, 36 k-points): from 17 s (bands at 35 k-points) to 20 s (bands at 63 k-points) on 4 vCPUs (Intel Xeon), summing to 55 s.", "r²SCAN+SOC single point with band energies (10 atoms, 36 k-points, with a search for the band edges over many further k-points): 8 s on 16 vCPUs (Intel Xeon).", "Together these used 7.1 vCPU-minutes."]}}